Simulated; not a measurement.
{"formula": "PbS", "space_group": "Fm-3m", "property": "the elastic constants, and the bulk, shear and Young's moduli", "method": {"name": "small strains, starting from the crystal as relaxed in rVV10", "program": "VASP 6.6.1", "run_in": "rVV10", "as_run": ["VASP strained the relaxed crystal, in rVV10."], "in_general": "The cell is strained slightly along each independent direction, its atoms are relaxed, and the elastic constants are read from the stresses, in the ground state's own method and magnetic order. The moduli are Hill's means for a dense polycrystal at 0 K. They say how a perfect crystal gives at first, and nothing of when it yields or breaks. Our DFT code, VASP or ABINIT gives the forces and stresses, and our own scripts fit the constants to them. Outside our DFT code they also relax the atoms, and they correct VASP's stress for its cutoff."}, "notes": ["VASP strained the relaxed crystal, in rVV10."], "values": {"bulk_modulus_in_GPa": 56, "shear_modulus_in_GPa": 31, "Young's_modulus_in_GPa": 77}, "structure": {"cell": {"a": 6.032}, "sites": [["Pb", "4a", 0, 0, 0], ["S", "4b", 0.5, 0.5, 0.5]], "relaxed_in": "rVV10", "starting_structure": "a measured one from the Crystallography Open Database"}, "notes_on_the_results": {"notes": ["Elastic constants in GPa (atoms relaxed under strains of about 1%): C₁₁ = 133, C₁₂ = 17.1, C₄₄ = 19.3.", "A polycrystal, by Hill's mean: bulk modulus 55.7 GPa, shear modulus 30.5 GPa, Young's modulus 77.4 GPa, Poisson's ratio 0.27."]}, "run_times": {"this_calculation": ["The learned potential PET-OMat, finite-difference Hessian to precondition DFT's relaxation, 2 runs (2 atoms): 1 s each on 4 vCPUs (AMD EPYC).", "VASP, rVV10 relaxation in a fixed cell for the elastic constants, 2 runs (2 atoms, 1,024 k-points, 1 step): 26 to 40 s each on 16 vCPUs (AMD EPYC).", "Together these used 18 vCPU-minutes."]}}